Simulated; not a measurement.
{"formula": "Ti12InSn3", "space_group": "Pmmm", "property": "magnetic ground state among collinear orders", "method": {"name": "r²SCAN", "program": "dft", "known_error": "On metals with no moment on V to Ni or in an f shell in our tests, it told rightly whether a magnet has a net moment or is an antiferromagnet in 4 of 7, gave moments to 7 of 18 that have no magnetic order, and made weak magnets' moments several times too large. Its competing phases and elements may have used any of our builds. Put on one zero, their energies agreed within 0.13 meV per atom in nine of ten, but about one magnetic run in fifty ended in another state."}, "notes": ["The moments are spins alone, and a site's is that within a sphere whose radius is about 0.4 of its atom's shortest bond.", "A label such as Ti1 counts that element's sites, in the structure's order.", "The values with spin–orbit coupling rest on a further run, with no atom moved and the spins started along c. All the others leave it out.", "The polarisation is averaged over about 0.1 eV.", "r²SCAN can give a metal moments that are too large, or that the real one lacks, and can choose the wrong order."], "caution": "Some of these results are doubtful; see the notes after them.", "values": {"magnetic_order": "ferromagnetic", "kind_of_order_is_decided_in_this_method": true, "net_moment_μB_per_formula_unit": 14.03, "magnetisation_T": 0.56, "site_moments_μB": {"Ti1": 0.83, "Ti2": 0.82, "Ti3": 0.83, "Ti4": 0.82, "Ti5": 0.83, "Sn1": -0.05, "Sn2": -0.05}, "spin_polarisation_at_fermi_level_percent": 19, "with_spin_orbit": {"sizes_of_spin_moments_μB": {"Ti": 0.82}, "net_spin_moment_μB_per_formula_unit": 13.91}, "without_it_on_the_same_k_points": {"sizes_of_spin_moments_μB": {"Ti": 0.82}, "net_spin_moment_μB_per_formula_unit": 13.91}, "list_of_orders": [{"order": "parallel spins", "energy_meV_per_magnetic_atom": 0}, {"order": "spins opposed in none of the Ti3–Ti4 pairs at 2.63 Å, none of the Ti4–Ti4 pairs at 2.64 Å, none of the Ti5–Ti5 pairs at 2.64 Å and all of the Ti3–Ti3 pairs at 2.64 Å (0.8 μB on only 5/6 of the Ti)", "energy_meV_per_magnetic_atom": 14.3}, {"order": "spins opposed in none of the Ti3–Ti4 pairs at 2.63 Å, all of the Ti4–Ti4 pairs at 2.64 Å, none of the Ti1–Ti1 pairs at 2.64 Å, none of the Ti5–Ti5 pairs at 2.64 Å and none of the Ti3–Ti3 pairs at 2.64 Å (0.8 μB on only 5/6 of the Ti)", "energy_meV_per_magnetic_atom": 17.8}, {"order": "spins opposed in all of the Ti3–Ti4 pairs at 2.63 Å, none of the Ti4–Ti4 pairs at 2.64 Å, half of the Ti1–Ti1 pairs at 2.64 Å and none of the Ti3–Ti3 pairs at 2.64 Å (0.5 to 0.8 μB on only 2/3 of the Ti)", "energy_meV_per_magnetic_atom": 23}]}, "structure": {"cell": {"a": 5.273, "b": 5.274, "c": 10.546}, "sites": [["Ti", "2i", 0.2502, 0, 0], ["Ti", "2j", 0.25, 0, 0.5], ["Ti", "2r", 0, 0.5, 0.1253], ["Ti", "2r", 0, 0.5, 0.3751], ["Ti", "4v", 0.5, 0.2499, 0.2499], ["In", "1f", 0.5, 0.5, 0], ["Sn", "1h", 0.5, 0.5, 0.5], ["Sn", "2q", 0, 0, 0.2503]], "relaxed_in": "r²SCAN", "starting_structure": "a calculated one from the Alexandria database"}, "ground_state": {"method": "r²SCAN", "program": "dft", "energy_above_hull_meV_per_atom": 3}, "notes_on_the_results": {"notes": ["By their coarse meshes of k-points, the list's energies can be several meV off.", "This is the lowest state found from 44 collinear starts. The list's distances and energies, per Ti, are from rougher runs with fewer k-points, on the structure relaxed from parallel spins. With the two compared states relaxed and with the full k-points, the best other state lies 13.2 meV per Ti higher. The list leaves out further states, from +19.5 up."]}}